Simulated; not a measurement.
{"formula": "CaMg14Ti", "space_group": "P-6m2", "property": "relaxed structure and formation energy", "method": {"name": "r²SCAN", "program": "dft", "known_error": "On alloys and other crystals with few anions or none in our tests, it missed measured formation enthalpies by 0.05 eV per atom and volumes by 1.5% on average. Its competing phases and elements may have used any of our builds. Put on one zero, their energies agreed within 0.13 meV per atom in nine of ten, but about one magnetic run in fifty ended in another state."}, "notes": ["A learned potential took the relaxation's first steps, and DFT finished it. No distortion of lower symmetry was looked for, except any that an order of spins or orbitals brings, so the crystal may be unstable against one.", "The hull is built from a list of measured and predicted phases of these elements, in the same method. Most of those were relaxed by a learned potential and then loosely by DFT, which in a few left the potential's cell as it was.", "In our tests the cohesive energies of 22 transition metals missed by 0.4 eV per atom on average, and a compound carries its elements' errors in proportion.", "The states at the Fermi level are averaged over about 0.1 eV.", "A label such as Mg1 counts that element's sites, in the structure's order.", "The relaxed crystal is itself among the listed phases, one from the Materials Project.", "r²SCAN can give a metal moments that are too large, or that the real one lacks, and can choose the wrong order."], "caution": "Some of these results are doubtful; see the notes after them.", "structure": {"cell": {"a": 6.481, "c": 10.258}, "sites": [["Ca", "1a", 0, 0, 0], ["Mg", "2h", "1/3", "2/3", 0.2441], ["Mg", "3j", 0.5047, 0.4953, 0], ["Mg", "3k", 0.4994, 0.5006, 0.5], ["Mg", "6n", 0.8341, 0.1659, 0.2618], ["Ti", "1b", 0, 0, 0.5]], "relaxed_in": "r²SCAN", "before_relaxation": {"source": "a calculated one from the Alexandria database", "space_group": "P-6m2", "cell": {"a": 6.489, "c": 10.288}, "sites": [["Ca", "1a", 0, 0, 0], ["Mg", "2h", "1/3", "2/3", 0.2447], ["Mg", "3j", 0.5048, 0.4952, 0], ["Mg", "3k", 0.4994, 0.5006, 0.5], ["Mg", "6n", 0.8345, 0.1655, 0.2625], ["Ti", "1b", 0, 0, 0.5]]}}, "values": {"formation_energy_eV_per_atom": 0.057, "energy_above_hull_meV_per_atom": 82, "cohesive_energy_eV_per_atom": 1.86, "band_gap_eV": 0.0, "states_at_fermi_level_per_eV_per_atom": 0.52, "unenhanced_sommerfeld_coefficient_mJ_per_K2_per_mol_of_atoms": 1.23, "density_g_per_cm3": 1.91, "volume_Å3_per_atom": 23.32, "magnetic_order": "antiferromagnetic", "kind_of_order_is_decided_in_this_method": true, "net_moment_μB_per_formula_unit": 0.0, "dimensions_of_bonding": 3, "is_polar": false, "nearest_neighbours_Å": {"Mg–Ti": 3.07, "Mg–Mg": 3.08, "Ca–Mg": 3.24}, "neighbours": {"Ca": "12 Mg (6 at 3.24 and 6 at 3.27 Å) [anticuboctahedron]", "Mg1": "12 Mg (3 at 3.16, 3 at 3.22 and 6 at 3.25 Å) [anticuboctahedron]", "Mg2": "10 Mg at 3.15 to 3.33 Å and 2 Ca at 3.24 Å [anticuboctahedron]", "Mg3": "10 Mg at 3.08 to 3.25 Å and 2 Ti at 3.24 Å [anticuboctahedron]", "Mg4": "1 Ti at 3.07 Å, 10 Mg at 3.08 to 3.26 Å and 1 Ca at 3.27 Å [anticuboctahedron]", "Ti": "12 Mg (6 at 3.07 and 6 at 3.24 Å) [anticuboctahedron]"}, "lowest_mixture_of_other_formulas": [{"formula": "Mg", "share_of_atoms": 0.75}, {"formula": "CaMg2", "space_group": "P6_3/mmc", "share_of_atoms": 0.188, "formation_energy_eV_per_atom": -0.131, "structure_is_from": "the Materials Project"}, {"formula": "Ti", "share_of_atoms": 0.062}], "energy_above_that_mixture_meV_per_atom": 82}, "notes_on_the_results": {"notes": ["The formation energy is relative to fcc Ca, hcp Mg and ω-Ti (lower in r²SCAN than its usual form).", "Learned potentials relaxed some other structures of this formula and put them higher, and DFT didn't calculate them, so one may still be lower. The nearest is in space group Amm2, and is estimated to lie about 10 meV per atom higher.", "A non-collinear magnetic order, of which none was calculated, is likely to be lower.", "In its magnetic order, a distortion strains the crystal by up to 0.6% and shifts atoms by up to 0.04 Å, which is averaged out in the structure that is given."]}, "run_times": {"relaxation_and_ground_state": ["The learned potential PET-MAD, first guess at the structure, which DFT may not use (16 atoms): 9 s on 4 vCPUs (AMD EPYC).", "r²SCAN single point, 3 runs (16 atoms): from 21 s (144 k-points, light settings) to 59 s (144 k-points, spin-polarised, light settings) on 4 vCPUs (Intel Xeon), summing to 1.9 min.", "r²SCAN single point, 6 runs (spin-polarised): from 13 s (32 atoms, 72 k-points, light settings) to 67 s (32 atoms, 288 k-points) on 16 vCPUs, summing to 3.7 min.", "r²SCAN relaxation, 2 runs (spin-polarised, 5 steps): 40 s (16 atoms, 144 k-points) and 46 s (32 atoms, 48 k-points) on 16 vCPUs.", "r²SCAN relaxation (32 atoms, 48 k-points, spin-polarised, 7 steps): 14 min on 32 vCPUs (Intel Xeon).", "r²SCAN single point, 2 runs (32 atoms, 288 k-points, spin-polarised): 13 to 15 min each on 32 vCPUs (Intel Xeon).", "r²SCAN single point with band energies (32 atoms, 288 k-points, bands at 77 k-points, spin-polarised): 2.5 min on 16 vCPUs (AMD EPYC).", "Together these used 25 vCPU-hours."]}}